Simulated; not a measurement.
{"formula": "CsCdIBr2", "space_group": "P2_1/m", "property": "relaxed structure and formation energy", "method": {"name": "r²SCAN+rVV10", "program": "dft"}, "notes": ["The values with spin–orbit coupling rest on a further run, with no atom moved. All the others leave it out.", "The hull is built from a list of measured and predicted phases of these elements, in the same method. Most of those were relaxed by a learned potential and then loosely by DFT, which in a few left the potential's cell as it was.", "A label such as Br1 counts that element's sites, in the structure's order.", "The formation energy is relative to bcc Cs, hcp Cd, solid I₂ and solid Br₂.", "Our list of phases has no other structure of this formula, so none was compared.", "The gap of a halide in r²SCAN+rVV10 is typically 25 to 35% too narrow, by our tests.", "With spin–orbit coupling a gap in r²SCAN+rVV10 is usually too narrow, so it needn't be nearer the real one than the gap without."], "caution": "Some of these results are doubtful; see the notes after them.", "values": {"formation_energy_eV_per_atom": -1.333, "energy_above_hull_meV_per_atom": 53, "cohesive_energy_eV_per_atom": 2.64, "band_gap_eV": 3.38, "gap_is_direct": true, "least_direct_gap_eV": 3.38, "density_g_per_cm3": 4.58, "volume_Å3_per_atom": 38.6, "magnetic_order": "none", "formation_energy_with_spin_orbit_eV_per_atom": -1.326, "band_gap_with_spin_orbit_eV": 3.13, "least_direct_gap_with_spin_orbit_eV": 3.13, "dimensions_of_bonding": 3, "is_polar": false, "nearest_neighbours_Å": {"Cd–Br": 2.56, "Cd–I": 2.73, "Cs–Br": 3.61}, "neighbours": {"Cs": "4 Br (1 at 3.61, 2 at 3.63 and 1 at 3.84 Å) and 4 I (2 at 3.79, 1 at 3.94 and 1 at 3.98 Å) [CsBr₄I₄ cube]", "Cd": "4 Br (1 at 2.56, 1 at 2.63 and 2 at 3.09 Å) and 1 I at 2.73 Å [distorted CdBr₄I trigonal bipyramid]", "I": "1 Cd at 2.73 Å and 4 Cs (2 at 3.79, 1 at 3.94 and 1 at 3.98 Å)", "Br1": "3 Cd (1 at 2.63 and 2 at 3.09 Å) and 1 Cs at 3.61 Å", "Br2": "1 Cd at 2.56 Å and 3 Cs (2 at 3.63 and 1 at 3.84 Å)"}, "lowest_mixture_of_other_formulas": [{"formula": "CsCdBr3", "space_group": "P6_3/mmc", "share_of_atoms": 0.5, "formation_energy_eV_per_atom": -1.498, "structure_is_from": "the Materials Project"}, {"formula": "Cs2CdI2Br2", "space_group": "I4/mmm", "share_of_atoms": 0.35, "formation_energy_eV_per_atom": -1.517, "structure_is_from": "Alexandria"}, {"formula": "CdI2", "space_group": "P6_3mc", "share_of_atoms": 0.15, "formation_energy_eV_per_atom": -0.71, "structure_is_from": "the Materials Project"}], "energy_above_that_mixture_meV_per_atom": 53}, "structure": {"cell": {"a": 8.057, "b": 6.109, "c": 7.911, "beta": 82.5}, "sites": [["Cs", "2e", 0.1221, 0.25, 0.3078], ["Cd", "2e", 0.4536, 0.25, 0.8201], ["I", "2e", 0.1155, 0.25, 0.8112], ["Br", "2e", 0.5566, 0.25, 0.1227], ["Br", "2e", 0.6844, 0.25, 0.5652]], "relaxed_in": "r²SCAN+rVV10", "before_relaxation": {"source": "a calculated one from the Alexandria database", "space_group": "P2_1/m", "cell": {"a": 8.654, "b": 6.356, "c": 9.275, "beta": 106.53}, "sites": [["Cs", "2e", 0.2105, 0.25, 0.328], ["Cd", "2e", 0.4148, 0.25, 0.8439], ["I", "2e", 0.0834, 0.25, 0.7262], ["Br", "2e", 0.5565, 0.25, 0.1342], ["Br", "2e", 0.5849, 0.25, 0.6545]]}}, "notes_on_the_results": {"notes": ["DFT reaches this structure both by itself and after a learned potential has taken the relaxation's first steps. No distortion of lower symmetry was looked for, except any that an order of spins or orbitals brings, so the crystal may be unstable against one.", "The crystal's relaxation moved far from the starting structure.", "Through its 1 I and 4 Br, Cd shares edges with 2 Cd, and corners with 2 Cd (Cd–Br–Cd 163°). That count leaves out Cs.", "No moments survive from a start with parallel spins.", "The band gap is direct, at Γ."], "on_the_method": {"known_error": "On compounds with a large volume per atom in our tests, it missed measured formation enthalpies by 0.06 eV per atom and volumes by 1.7% on average. Its competing phases and elements may have used any of our builds. Put on one zero, their energies agreed within 0.13 meV per atom in nine of ten, but about one magnetic run in fifty ended in another state."}}, "run_times": {"relaxation_and_ground_state": ["The learned potential PET-MAD, first guess at the structure, which DFT may not use (10 atoms): 14 s on 4 vCPUs (Intel Xeon).", "r²SCAN+rVV10 single point, 3 runs (10 atoms): from 14 s (16 k-points) to 25 s (24 k-points, spin-polarised) on 4 vCPUs (Intel Xeon), summing to 61 s.", "r²SCAN+rVV10 relaxation, 4 runs (10 atoms): from 6 s (24 k-points, 2 steps) to 26 s (24 k-points, 13 steps) on 16 vCPUs (Intel Xeon), summing to 66 s.", "r²SCAN+rVV10 relaxation (10 atoms, 16 k-points, 2 steps): 17 s on 4 vCPUs (Intel Xeon).", "r²SCAN+rVV10 single point with band energies (10 atoms, 24 k-points, bands at 70 k-points): 14 s on 16 vCPUs (Intel Xeon).", "r²SCAN+rVV10 single point with band energies, 2 runs (10 atoms, 24 k-points): 16 s (bands at 5 k-points) and 19 s (bands at 10 k-points) on 4 vCPUs (Intel Xeon).", "r²SCAN+rVV10+SOC single point with band energies, 2 runs (10 atoms, 16 k-points): 11 s (bands at 13 k-points) and 15 s (with a search for the band edges over many further k-points) on 16 vCPUs (Intel Xeon).", "Together these used 37 vCPU-minutes."]}}